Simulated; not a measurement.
{"formula": "Li2O2", "space_group": "R3m", "property": "Bader charges", "method": {"name": "r²SCAN, with Bader's analysis of the density", "program": "our DFT code", "known_error": "In our tests on over 100 crystals, our DFT code's and VASP's mean charges of an element differed by 0.01 e in the median, and by about 0.3 e at most, in perchlorates, where our DFT code's match a calculation with all the electrons."}, "notes": ["Sites are numbered by element in the order of the structure's list, and are given only where an element's atoms differ by 0.05 e or more.", "A Bader charge is not an oxidation state: in a salt it's usually smaller, and in an alloy it also counts how the atoms share the space.", "Our own script averages the atoms' charges, and gives any maximum of the density on a bond between two like atoms of a non-metal or metalloid to those atoms.", "The remaining notes are on the crystal's structure and ground state.", "The gap in r²SCAN is typically 20 to 30% too narrow, by our tests."], "caution": "The crystal's structure or ground state is in some doubt; see the notes after the results.", "values": {"mean_charges_e": {"Li": 0.89, "O": -0.89}, "charges_of_unlike_sites_e": {"O1": -0.86, "O2": -0.92}, "mean_basin_volumes_Å3": {"Li": 2.8, "O": 13.4}}, "structure": {"cell": {"a": 3.085, "c": 11.797}, "sites": [["Li", "3a", 0, 0, 0], ["Li", "3a", 0, 0, 0.182], ["O", "3a", 0, 0, 0.4458], ["O", "3a", 0, 0, 0.5758]], "relaxed_in": "r²SCAN", "starting_structure": "a calculated one from the Alexandria database"}, "ground_state": {"method": "r²SCAN", "program": "our DFT code", "energy_above_hull_meV_per_atom": 74, "magnetic_order": "none"}, "notes_on_the_results": {"notes": ["The remaining notes are on the crystal's structure and ground state.", "The crystal lies 74 meV per atom above another structure of this formula, one from the Materials Project in space group P6_3/mmc."]}, "run_times": {"this_property": ["Our DFT code, r²SCAN single point with Bader charges (4 atoms, 1,372 k-points): 4 s on 4 vCPUs (AMD EPYC)."]}}